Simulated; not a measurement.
{"formula": "Pt2Zn3In2", "space_group": "P6_3/mmc", "property": "Bader charges", "method": {"name": "r²SCAN, with Bader's analysis of the density", "program": "our DFT code", "known_error": "In our tests on over 100 crystals, our DFT code's and VASP's mean charges of an element differed by 0.01 e in the median, and by about 0.3 e at most, in perchlorates, where our DFT code's match a calculation with all the electrons."}, "notes": ["Sites are numbered by element in the order of the structure's list, and are given only where an element's atoms differ by 0.05 e or more.", "A Bader charge is not an oxidation state: in a salt it's usually smaller, and in an alloy it also counts how the atoms share the space.", "Our own script averages the atoms' charges, and gives any maximum of the density on a bond between two like atoms of a non-metal or metalloid to those atoms.", "Electrons between the atoms, as in an electride, count as an atom's unless the density has a maximum there.", "The values leave out spin–orbit coupling."], "values": {"mean_charges_e": {"Pt": -1.3, "Zn": 0.39, "In": 0.72}, "charges_of_unlike_sites_e": {"Zn1": 0.43, "Zn2": 0.37}, "mean_basin_volumes_Å3": {"Pt": 23.6, "Zn": 13.8, "In": 19.0}}, "structure": {"cell": {"a": 4.345, "c": 15.51}, "sites": [["Pt", "2a", 0, 0, 0], ["Pt", "2c", "1/3", "2/3", 0.25], ["Zn", "2d", "1/3", "2/3", 0.75], ["Zn", "4e", 0, 0, 0.1683], ["In", "4f", "1/3", "2/3", 0.072]], "relaxed_in": "r²SCAN", "starting_structure": "a calculated one, made by putting other elements into a structure from the Materials Project or the Crystallography Open Database and relaxing it with the learned potential PET-OMat"}, "ground_state": {"method": "r²SCAN", "program": "our DFT code", "energy_above_hull_meV_per_atom": 21, "magnetic_order": "none"}, "run_times": {"this_property": ["Our DFT code, r²SCAN single point with Bader charges (14 atoms, 576 k-points): 41 s on 4 vCPUs (AMD EPYC)."]}}